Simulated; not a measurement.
{"formula": "Li3FeN2", "space_group": "Ibam", "property": "altermagnetism and spin splitting", "method": {"name": "r²SCAN", "program": "dft", "known_error": "Its classing of a given order agreed with a second analysis for all 137 antiferromagnets in our tests, so it is as sure as the calculated order and structure."}, "notes": ["The remaining notes are on the crystal's structure and ground state.", "r²SCAN can choose the wrong magnetic order, or give one to a crystal that really has none."], "caution": "The crystal's structure or ground state is in some doubt; see the notes after the results.", "structure": {"cell": {"a": 4.828, "b": 9.579, "c": 4.758}, "sites": [["Li", "4a", 0, 0, 0.25], ["Li", "8g", 0, 0.2409, 0.25], ["Fe", "4b", 0.5, 0, 0.25], ["N", "8j", 0.2253, 0.3851, 0]], "relaxed_in": "r²SCAN", "starting_structure": "a calculated one from the Materials Project"}, "values": {"is_altermagnet": false, "largest_spin_moment_within_a_sphere_μB": 2.97}, "ground_state": {"method": "r²SCAN", "program": "dft", "energy_above_hull_meV_per_atom": 0, "magnetic_order": "antiferromagnetic"}, "notes_on_the_results": {"notes": ["In the calculated order, spins are opposed in all of the Fe–Fe pairs at 2.38 Å. The real crystal's pattern can be another.", "It isn't an altermagnet, since a translation takes one spin's atoms to the other's, which makes the two spins' bands the same at every k-point. None of the orders that were searched is one.", "The remaining notes are on the crystal's structure and ground state.", "The crystal's relaxation began in space group C2/m with 12 atoms in the primitive cell, and ended within 0.03 Å of the higher symmetry of space group Ibam.", "Without a U, the gap in r²SCAN of a compound with moments on an open d shell can be several times too narrow."]}}